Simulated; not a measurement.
{"what": "Modifying a surface, as before an etch: added H, on 4H-SiC(000-1), with one H on each top C atom", "coverage": "8 H atoms in the cell, which is 8.1 per nm², or 2/3 for each (1×1) cell of the unreconstructed face", "series": "The coverage changes, through 2, 4, 6, 8 and 12 in the cell.", "method": "Plane-wave PAW DFT in our DFT code, with a smooth cutoff centred on 570 eV, a Γ-centred 3×3 mesh, a dipole correction, and Gaussian smearing of 0.02 eV, extrapolated to zero. Slabs and gases were relaxed in r²SCAN+rVV10. RPBE, rev-vdW-DF2 and HSE06 are single points on the r²SCAN+rVV10 structures and lattice, and of those only rev-vdW-DF2 has dispersion. The cell keeps the untreated lattice, so a modified layer can be strained. Energies have no zero-point, thermal or spin–orbit terms, and none is a barrier. Each slab's energy had a search for lower electronic states, spin-polarised ones included (a lighter one in HSE06). Each gas is the lowest of a few shapes, in each functional's own lowest spin, which needn't be the measured ground state.", "starting_surface": "C₄₈H₂₄Si₄₈, over 98.3 Å². The slab was cut from the bulk crystal, with 4 bilayers and an H-capped back. The lowest bilayer and its H are held. It ends on a hexagonally stacked bilayer, which is one of this polytype's two sorts of terrace.", "search": "Basin hopping with short anneals, on the learned potentials PET-MAD-XS and PET-MAD-S (1.6), which have no spin, tried 9,332 structures, with the added atoms on the surface, in its bonds and beneath it. From the lowest, 200 more were tried on another learned potential. The lowest structures at a neighbouring coverage (after a further search) were also tried here, first on a learned potential. The structure shown was missed by this coverage's own search, and found by a further search from a neighbouring coverage's lowest. The surface's own atoms could move, but none was added or lost. A structure didn't count if a molecule had come off (but for a hydride that hydrogen bonds hold), if two like added atoms had bonded, if one lay among the held atoms, or if it stood over 6 Å above the starting top. DFT calculated 22 of them and relaxed 9, with PET-MAD-S choosing the optimiser's steps. The lowest in this cell needn't be the real surface's form, nor one that it can reach.", "known_errors": "This kind's check against measurements passed for structures, and missed for energies and levels. In r²SCAN+rVV10, 25 bond lengths of adatoms on metals, Si and Ge were off by a mean 1.3% (0.03 Å), and the commonest site was right in all 30 layers, though for I on Ni(100) the lowest structure was a rebuilt one, and not the measured overlayer. It overbound H, O, Cl and I on metals by a mean 12% of the bond to the free atom (0.41 eV in 14 cases, against a mark of 8%), and by 28% in the four with a halogen. On those 14, rev-vdW-DF2 erred by 12% and RPBE by 5%. They take the lowest calculated coverage, which can be below the measured one. In r²SCAN+rVV10, eight changes of a work function, ionisation energy or electron affinity were off by a mean 38% (0.51 eV, against a mark of 25%), and 11 of 12 measured signs were right. The largest error was 87% (2.6 eV), for O on diamond, where the search found a rebuilt layer that the real surface needn't have. No binding energy was checked on a semiconductor. Against nine measured enthalpies of reactions among main-group gases, the bare electronic energies were off by a mean 2% (0.16 eV) in r²SCAN+rVV10, 8% in RPBE, 5% in rev-vdW-DF2 and 2% in HSE06. Against four of tungsten's fluorides, which also lack spin–orbit coupling, r²SCAN+rVV10 overbound by a mean 7% (0.9 eV). Removal energies haven't been checked against measurements, and aren't etch rates. They can jump by several eV between coverages, with how well the hole heals. Of about 1,600 whose remaining atoms another calculation also reached, a fifth were over 10% lower with the rest in its lowest known form. RPBE's removal energies can be far below the others'. In one test each on Si, TiN and HfO₂, relaxing the slabs in RPBE at its own volume raised them by 1, 5 and 19% (up to 0.65 eV), which closed under a fifth of that difference. A second search, twice as hard and from another seed, ended over 0.05 eV a cell above or below the first in 3 of 78 plain overlayers, and in 33 of 76 rebuilt layers. Those 33 differed by a median 3% of the mean reaction energy (0.04 eV), and four by over 10%. On the same structures and one k-point, VASP differed from our DFT code by a mean 0.7% in both 173 reaction energies (0.01 eV) and 100 removal energies (0.03 eV). Lower structures can still have been missed. A rebuilt layer's shift of levels depends on the structure that its search ended in, which all the methods share. In 76 such layers a second search moved it by a mean 22% (0.24 eV) in r²SCAN+rVV10, and by up to 2 eV, with a change of sign. It moved 78 plain overlayers' shifts by a mean 4%, and seven of those by 0.05 to 0.5 eV.", "lowest_structure_in_r²SCAN+rVV10": "Back bonds broken in the cell: 4. Added atoms that lie beneath a neighbour: 0. Atoms other than H, N, O, S and halogens that lie over 1.2 Å from the starting places that they best match: 2 Si (up to 3.4 Å; 1 lifted by over 1.5 Å, and at most 2.7).", "reaction_energies_eV (negative is downhill)": [{"reaction": "1/2 H₂(g) → H(surface)", "mean_from_the_starting_surface": {"r²SCAN+rVV10": 0.13, "RPBE": 0.23, "rev-vdW-DF2": 0.16, "HSE06": 0.16}, "methods_on_its_sign": "they agree", "mean_from_6_to_8_in_the_cell": {"r²SCAN+rVV10": 0.3, "RPBE": 0.37, "rev-vdW-DF2": 0.31, "HSE06": 0.34}}, {"reaction": "H(g) → H(surface)", "mean_from_the_starting_surface": {"r²SCAN+rVV10": -2.2, "RPBE": -2.06, "rev-vdW-DF2": -2.27, "HSE06": -2.11}, "methods_on_its_sign": "they agree"}], "taking_off_an_atom": {"about": "The energy to take one atom of the surface into the gas, alone or with ligands from within 5 Å. PET-MAD-S ranked up to 12 unlike atoms that have enough within that reach, mostly with only their own and the nearest others, and DFT relaxed what the easiest of those left behind. That had no further search, so each value is an upper bound on its reaction's energy in this cell. A lone atom was taken from a modified site. Bonds and moves are net changes, since a like atom can drop into the hole. Only these products were tried.", "from_this_surface": [{"leaves_as": "SiH₃(g)", "its_unpaired_electrons_in_r²SCAN+rVV10": 1, "energy_eV": {"r²SCAN+rVV10": 3.49, "RPBE": 2.83, "rev-vdW-DF2": 3.56, "HSE06": 3.35}, "methods_on_the_sign": "they agree", "bonds_cut": {"C–Si": 1}, "its_ligands": "It had 3 of its 3 ligands already.", "atoms_tried": 11, "largest_move_of_the_rest_Å": 1.26}, {"leaves_as": "SiH₄(g)", "its_unpaired_electrons_in_r²SCAN+rVV10": 0, "energy_eV": {"r²SCAN+rVV10": 4.06, "RPBE": 3.32, "rev-vdW-DF2": 4.08, "HSE06": 3.89}, "methods_on_the_sign": "they agree", "bonds_cut": {"C–Si": 1, "C–H": 1}, "its_ligands": "It had 3 of its 4 ligands, and took 1 from other atoms.", "atoms_tried": 12, "largest_move_of_the_rest_Å": 0.79, "doubts": ["Some of these results are doubtful; see the notes after them."], "with_the_rest_in_its_lowest_known_form": {"about": "Another calculation reached a lower structure of the remaining atoms, by taking SiCl₄ off the surface with added HCl (4 in the cell), in another structure of that surface. Getting there from this one may take several hops, which weren't calculated.", "energy_eV": {"r²SCAN+rVV10": 3.43, "RPBE": 2.68, "rev-vdW-DF2": 3.25, "HSE06": 3.2}}, "notes_on_the_results": {"doubts": ["Its relaxation ended with a force of 0.31 eV/Å.", "In r²SCAN+rVV10 the program warned of: uncompensated moments."]}}, {"leaves_as": "CH₄(g)", "its_unpaired_electrons_in_r²SCAN+rVV10": 0, "energy_eV": {"r²SCAN+rVV10": 1.1, "RPBE": 0.23, "rev-vdW-DF2": 0.93, "HSE06": 0.89}, "methods_on_the_sign": "they agree", "bonds_cut": {"C–Si": 2, "C–H": 2}, "net_bonds_gained_by_the_rest": {"C–Si": 1, "Si–H": 1}, "its_ligands": "It had 2 of its 4 ligands, and took 2 from other atoms.", "atoms_tried": 12, "largest_move_of_the_rest_Å": 3.05}], "from_the_starting_surface": [{"leaves_as": "Si(g)", "its_unpaired_electrons_in_r²SCAN+rVV10": 2, "energy_eV": {"r²SCAN+rVV10": 12.43, "RPBE": 11.65, "rev-vdW-DF2": 12.36, "HSE06": 12.65}, "methods_on_the_sign": "they agree", "bonds_cut": {"C–Si": 4}, "atoms_tried": 1, "largest_move_of_the_rest_Å": 0.59, "with_the_rest_in_its_lowest_known_form": {"about": "Another calculation reached a lower structure of the remaining atoms, by taking SiH₄ off the surface with added H (4 in the cell). Getting there from this one may take several hops, which weren't calculated.", "energy_eV": {"r²SCAN+rVV10": 11.87, "RPBE": 10.19, "rev-vdW-DF2": 10.94, "HSE06": 11.71}}}]}, "the_modified_layer": {"about": "All in r²SCAN+rVV10, as means over each group. For the surface's own atoms, two numbers are the values before and after the modification. Bonds are judged by distance. A back bond joins two of the starting surface's atoms, other than H and terminal groups, and counts as broken once it's 25% longer or another atom has gone into it. ICOHP (more negative for a stronger covalent bond, and not a bond energy) and the bond order ICOBI come from our DFT code's own, still provisional projection, and compare only between bonds of the same elements. Bader's charges are left out where their basins are in doubt. Löwdin's depend on the projection, and show only trends.", "added_atoms": [{"atoms": "4 H, bonded to 1 C", "height_over_those_Å": 0.45, "Bader_charge_e": -0.01, "Löwdin_charge_e": 0.16, "H–C": {"length_Å": 1.084, "ICOHP_eV": -9.14, "ICOBI": 0.9}}, {"atoms": "4 H, bonded to 1 Si", "height_over_those_Å": 0.79, "Bader_charge_e": -0.71, "Löwdin_charge_e": -0.11, "H–Si": {"length_Å": 1.49, "ICOHP_eV": -6.23, "ICOBI": 0.94}}], "lowest_and_highest_added_atom_over_the_starting_top_Å": [-2.61, 1.56], "mean_distance_to_the_nearest_like_added_atom_Å": {"H": 2.25}, "the_surface's_atoms": [{"atoms": "4 C, bonded to 1 H of the added atoms", "rise_Å": 0.08, "Bader_charge_e": [-2.54, -1.82], "change_of_Löwdin_charge_e": 0.1, "back_bonds_an_atom": {"before": 3.5, "kept": 2.5, "broken": 1.0}, "kept_back_bonds": {"to": "Si", "length_Å": [1.879, 1.869], "ICOHP_eV": [-7.23, -7.35], "ICOBI": [0.832, 0.845]}}, {"atoms": "1 Si, bonded to 1 H of the added atoms", "rise_Å": 1.32, "Bader_charge_e": [2.91, 2.87], "change_of_Löwdin_charge_e": -0.14, "back_bonds_an_atom": {"before": 4.0, "kept": 3.0, "broken": 1.0}, "kept_back_bonds": {"to": "C", "length_Å": [1.873, 1.887], "ICOHP_eV": [-7.27, -7.07], "ICOBI": [0.843, 0.868]}}, {"atoms": "1 lifted Si, bonded to 3 H of the added atoms", "rise_Å": 2.67, "Bader_charge_e": [2.91, 2.8], "change_of_Löwdin_charge_e": -0.46, "back_bonds_an_atom": {"before": 4.0, "kept": 1.0, "broken": 3.0}, "kept_back_bonds": {"to": "C", "length_Å": [1.873, 1.862], "ICOHP_eV": [-7.27, -6.68], "ICOBI": [0.843, 0.92]}}], "broken_back_bonds_in_the_cell": 4}, "levels_eV": {"about": "The edges are the highest filled and lowest empty levels on the mesh, from the vacuum over the top face. The whole slab's are often states of its untreated back, so the upper half's take only levels with a third or more of their weight above about the starting slab's middle, and can jump by 1 eV or more as a level crosses that share. They are a thin slab's, which may be surface states, and aren't the bulk's ionisation energy or electron affinity.", "edges": {"r²SCAN+rVV10": {"before": {"whole_slab": [-4.09, -1.16], "upper_half": [-4.09, -1.16]}, "after": {"whole_slab": [-4.71, -1.78], "upper_half": [-4.71, -1.78]}}, "HSE06": {"before": {"whole_slab": [-4.46, -0.96], "upper_half": [-4.46, -0.96]}, "after": {"whole_slab": [-5.08, -1.58], "upper_half": [-5.08, -1.58]}}}, "rise_of_the_vacuum_level_over_the_held_atoms'_potential": {"r²SCAN+rVV10": 0.6, "RPBE": 0.6, "rev-vdW-DF2": 0.57, "HSE06": 0.6}}, "other_structures": {"others_that_r²SCAN+rVV10_relaxed_to_within_0.01_to_0.2_eV_a_cell": 4}, "structure": {"about": "Relaxed in r²SCAN+rVV10, in Cartesian Å, and without its 60 deepest atoms.", "cell": [[10.652, 0.0, 0.0], [-5.326, 9.225, 0.0], [0.0, 0.0, 30.0]], "added": ["H 8.98 2.36 14.30", "H 6.78 1.43 14.29", "H 3.37 9.22 14.22", "H -3.60 6.35 13.85", "H 6.15 3.06 12.06", "H 7.39 4.11 11.39", "H 7.07 3.05 10.13", "H 7.11 6.13 10.13"], "others": ["Si 8.14 1.27 13.71", "H -2.41 4.20 12.90", "H 4.64 3.08 12.89", "H 4.79 6.17 12.83", "H -2.36 8.27 12.81", "H 0.03 6.17 12.75", "H 5.33 0.00 12.74", "H 0.02 3.09 12.74", "H -5.28 9.20 12.74", "H 2.63 4.63 12.73", "H 2.67 7.63 12.73", "H 2.63 1.54 12.72", "Si -3.54 6.28 12.36", "C -2.57 4.72 11.95", "C 5.08 3.07 11.89", "C 8.10 1.37 11.86", "C 5.28 6.16 11.84", "C -2.60 7.81 11.84", "H 7.59 2.31 11.67", "C 0.02 6.17 11.64", "C 5.34 0.01 11.64", "C -0.01 3.09 11.64", "C -5.30 9.21 11.64", "C 2.65 4.63 11.63", "C 2.68 7.66 11.63", "C 2.63 1.54 11.62", "Si 4.45 4.64 11.09", "Si -0.90 4.65 11.09", "Si -0.86 1.52 11.07", "Si 1.79 9.20 11.07", "Si 4.42 1.53 11.07", "Si -0.89 7.69 11.07", "Si 4.46 7.68 11.06", "Si -3.55 9.22 11.04", "Si 1.77 3.09 11.04", "Si 1.78 6.15 11.03", "C 4.45 4.62 9.19", "C -0.91 4.62 9.18", "C 9.76 1.53 9.18", "C 7.11 0.00 9.17", "C 4.44 1.55 9.17", "C -0.89 7.69 9.17", "C 4.45 7.68 9.17", "C -3.55 9.22 9.16", "C 1.77 3.08 9.15", "C 1.77 6.15 9.14", "C 7.10 3.07 9.04", "C -3.55 6.15 9.04", "Si 5.33 0.01 8.54", "Si -0.01 3.08 8.54", "Si 5.33 9.22 8.54", "Si 2.67 7.69 8.53", "Si -0.01 6.15 8.53", "Si 2.67 4.61 8.53", "Si 2.66 1.54 8.53", "Si 5.31 3.08 8.51", "Si 8.00 1.52 8.51", "Si 5.32 6.15 8.51", "Si -2.65 7.70 8.51", "Si -2.65 4.61 8.49"]}, "beyond_DFT": {"method": "The RPA is exact exchange and the random-phase approximation's correlation on PBEsol's orbitals, in our DFT code, as single points without spin on the r²SCAN+rVV10 structures, and rSE adds renormalised single excitations. The slabs have one shifted k-point, or 2×2 where that needed a large correction, and 10 Å or more of vacuum, and the response a cutoff of 200 eV, with our DFT code's own corrections for the mesh and that cutoff. A 2×2 mesh moved three such energies by at most 2%, and six with large corrections by 1 to 22% (about 0.02 eV at most). 400 eV moved three on Si(100) by about 1%. These values haven't been checked against measurements.", "k_mesh": "1×1", "reaction": "1/2 H₂(g) → H(surface)", "mean_from_the_starting_surface_eV": {"RPA": 0.19, "RPA+rSE": 0.16}}, "run_times": ["r²SCAN+rVV10 relaxation of the starting surface in our DFT code, with other functionals' single points (120 atoms): 1,054 s on 16 vCPUs (Intel Xeon).", "r²SCAN+rVV10 relaxations of a gas in our DFT code, with other functionals' single points, 6 runs (1 to 5 atoms): 29 to 470 s each on 8 vCPUs (AMD EPYC).", "relaxations with the treatment undone, on the learned potential PET-MAD-S (1.6): 36 s on 16 vCPUs (Intel Xeon 6975P-C).", "r²SCAN+rVV10 relaxations of the surfaces that products leave behind, in our DFT code, with other functionals' single points, 2 runs (119 to 124 atoms): 2,658 to 5,675 s each on 16 vCPUs (Intel Xeon).", "HSE06 single points in our DFT code, from r²SCAN+rVV10's states, 2 runs (120 to 128 atoms): 54 to 98 s each on one H100.", "basin hopping on the learned potentials PET-MAD-XS and PET-MAD-S (1.6), 3 runs (128 atoms): 2,264 to 3,690 s each on 16 vCPUs (AMD EPYC).", "random changes to structures, with no calculation: 10 s on 4 vCPUs (AMD EPYC).", "relaxations with a learned potential, and not DFT, 2 runs (128 atoms): 1 to 29 s each on one shared H100.", "r²SCAN+rVV10 relaxations of a coverage's candidates in our DFT code, with other functionals' single points, 2 runs (128 atoms): 991 to 2,621 s each on 16 vCPUs (AMD EPYC 9755, Intel Xeon).", "a look for atoms to remove, on the learned potential PET-MAD-S (1.6): 92 s on 16 vCPUs (Intel Xeon).", "the RPA on PBEsol's orbitals, in our DFT code, 3 runs (2 to 128 atoms): 11 to 36 s each on one H100."]}